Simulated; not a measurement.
{"formula": "RbBa2P5O15", "space_group": "Pc", "property": "relaxed structure and ground state", "method": {"name": "rVV10", "program": "VASP 6.6.1", "in_general": "The crystal is relaxed with density functional theory in VASP, a plane-wave PAW code, using rVV10, a nonlocal van der Waals functional, with spin. DFT starts from a learned potential's guess (PET-MAD or PET-OMat) where that lies near the starting structure, and from the starting structure too where the guess goes far. A few collinear magnetic orders are tried wherever a moment survives, and the relaxation keeps the starting symmetry unless such an order lowers it. All this is at 0 K, for perfectly ordered crystals, without zero-point energy, spin–orbit coupling or a Hubbard U. VASP gives the energies, forces and stresses, and our own optimiser moves the atoms and the cell, with the stress corrected for the finite cutoff."}, "structure": {"cell": {"a": 8.722, "b": 7.335, "c": 13.9, "beta": 128.34}, "sites": [["Rb", "2a", 0.001, 0.137, 0.0025], ["Ba", "2a", 0.1864, 0.3412, 0.3814], ["Ba", "2a", 0.5922, 0.3745, 0.2897], ["P", "2a", 0.092, 0.3976, 0.6067], ["P", "2a", 0.3931, 0.1604, 0.9855], ["P", "2a", 0.4181, 0.1496, 0.7819], ["P", "2a", 0.7596, 0.3485, 0.6187], ["P", "2a", 0.8082, 0.0488, 0.189], ["O", "2a", 0.1991, 0.4502, 0.1992], ["O", "2a", 0.2383, 0.2282, 0.6417], ["O", "2a", 0.2982, 0.013, 0.4818], ["O", "2a", 0.3271, 0.2142, 0.851], ["O", "2a", 0.3598, 0.329, 0.0337], ["O", "2a", 0.4192, 0.0538, 0.2733], ["O", "2a", 0.5766, 0.3629, 0.4873], ["O", "2a", 0.5965, 0.2621, 0.8297], ["O", "2a", 0.625, 0.1278, 0.0557], ["O", "2a", 0.7542, 0.1662, 0.6822], ["O", "2a", 0.8127, 0.1236, 0.2919], ["O", "2a", 0.8181, 0.5016, 0.7074], ["O", "2a", 0.9379, 0.2945, 0.6156], ["O", "2a", 0.9846, 0.0793, 0.196], ["O", "2a", 0.9912, 0.4433, 0.4739]], "relaxed_in": "rVV10", "starting_structure": "a measured one from the Crystallography Open Database", "before_relaxation": {"space_group": "Pc", "cell": {"a": 8.681, "b": 7.312, "c": 13.837, "beta": 128.5}, "sites": [["Rb", "2a", 0, 0.1419, 0], ["Ba", "2a", 0.1846, 0.3415, 0.3802], ["Ba", "2a", 0.5922, 0.3731, 0.2901], ["P", "2a", 0.092, 0.395, 0.6084], ["P", "2a", 0.3895, 0.158, 0.984], ["P", "2a", 0.4145, 0.1497, 0.7819], ["P", "2a", 0.761, 0.3446, 0.6209], ["P", "2a", 0.8058, 0.0506, 0.1867], ["O", "2a", 0.1997, 0.4541, 0.1991], ["O", "2a", 0.2359, 0.2261, 0.6442], ["O", "2a", 0.291, 0.0118, 0.4781], ["O", "2a", 0.3274, 0.2117, 0.851], ["O", "2a", 0.3575, 0.3255, 0.0327], ["O", "2a", 0.4195, 0.0506, 0.2748], ["O", "2a", 0.5796, 0.3578, 0.4915], ["O", "2a", 0.5911, 0.2612, 0.8286], ["O", "2a", 0.6195, 0.1222, 0.0555], ["O", "2a", 0.7635, 0.1626, 0.6838], ["O", "2a", 0.8168, 0.1234, 0.2912], ["O", "2a", 0.8184, 0.4955, 0.7093], ["O", "2a", 0.9381, 0.2991, 0.6175], ["O", "2a", 0.9764, 0.0848, 0.1891], ["O", "2a", 0.9928, 0.4389, 0.4768]]}}, "values": {"volume_Å3_per_atom": 15.16, "density_g_per_cm3": 3.59, "formation_energy_eV_per_atom": -2.538, "band_gap_eV": 4.91, "least_direct_gap_eV": 4.95, "magnetic_order": "none"}, "measured": ["Measured at 173 K: a = 8.681 Å, b = 7.312 Å, c = 13.837 Å and β = 128.50° (Zhao et al., Journal of the American Chemical Society, 2014; COD 4121993). The relaxed volume is 1.5% larger. In the measured cell, the relaxed fractional coordinates put every atom within 0.09 Å of its measured place."], "notes_on_the_results": {"notes": ["Relaxed RbBa₂P₅O₁₅: space group Pc, 46 atoms in the primitive cell, 15.16 Å³ per atom, 3.59 g/cm³", "Neighbours: Rb has 10 O at 2.81 to 3.55 Å [2 more O at 3.72 to 3.78 Å]. Ba1 and Ba2 have 8 O at 2.65 to 3.11 Å [more O from 3.46 Å]. P1, P2, P3, P4 and P5 have 4 O at 1.50 to 1.67 Å. O1, O5 and O15 have 1 P at 1.51 to 1.52 Å, 2 Ba at 2.72 to 2.94 Å and 1 Rb at 3.10 to 3.21 Å. O2 and O10 have 2 P at 1.62 to 1.67 Å (127 to 136° apart) and 1 Rb at 3.20 to 3.55 Å. O3 and O6 have 1 P at 1.50 Å, 1 Ba at 2.65 to 2.73 Å and 1 Rb at 2.99 to 3.29 Å. O4, O9 and O13 have 2 P at 1.61 to 1.65 Å (130 to 138° apart). O7 and O12 have 1 P at 1.50 to 1.51 Å and 2 Ba at 2.75 to 2.97 Å. O8 and O14 have 1 P at 1.50 Å, 1 Ba at 2.72 to 2.79 Å and 1 Rb at 2.81 to 2.92 Å. O11 has 1 P at 1.51 Å, 2 Ba at 2.65 and 3.11 Å and 1 Rb at 2.99 Å. The shortest Ba–P distance is 3.42 Å and Rb–P 3.58 Å.", "Formation energy: −2.538 eV per atom, from bcc Rb (space group Im-3m), bcc Ba (space group Im-3m), black P (space group Cmce; measured enthalpies usually start from red P or else from white P, which lies higher) and O₂ molecules.", "Magnetism: no moments survive from a start with parallel spins.", "Band gap (rVV10): 4.91 eV, indirect, from the zone-boundary point k = (0.5, 0.5, 0) to Γ. The least direct gap is 4.95 eV, at Γ. Here k is in the reciprocal axes of the conventional cell."]}, "run_times": {"this_calculation": ["The learned potential PET-MAD, first guess at the structure, which DFT may not use (46 atoms): 21 s on 4 vCPUs (AMD EPYC).", "VASP, rVV10 single point, 2 runs (46 atoms): 5.0 min (8 k-points, spin-polarised, light settings) and 6.5 min (36 k-points) on 32 vCPUs (Intel Xeon).", "The learned potential PET-OMat, finite-difference Hessian to precondition DFT's relaxation (46 atoms): 23 s on 4 vCPUs (AMD EPYC).", "VASP, rVV10 relaxation (46 atoms, 8 k-points, 4 steps): 9.7 min on 32 vCPUs (Intel Xeon).", "VASP, rVV10 single point with band energies (46 atoms, 18 k-points, bands at 81 k-points): 23 min on 32 vCPUs (Intel Xeon).", "Together these used 24 vCPU-hours."]}}